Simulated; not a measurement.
{"series": "Core levels of the products of the adsorption of the carboxylic acids, RCOOH, on bare monoclinic ZrO₂(-111)", "what_changes": "the group R", "about": "These values are gathered from the members' own records, and the series may have further members that aren't given here. A pair of members is compared in the methods that have both. The methods disagree on it if two put it in opposite orders, each by more than any stated margin, and it's otherwise too close to tell if one is within that margin. Signs are counted likewise. A percentage is null where the mean size is within the margin. Agreement between methods doesn't show that they're right.", "quantities": [{"quantity": "O 1s binding energy from the clean face's vacuum level, in eV", "methods_and_checks": ["Plane-wave PAW DFT in VASP 6.6.1, as the difference of total energies with and without a core hole, corrected on a surface for the hole's periodic images. Each functional takes the same structure, which r²SCAN+rVV10 in our DFT code relaxed, mostly from a learned potential's proposal. Each element's binding energies are tied to one measured line, so the functionals' agreement on their size shows little, and it's their changes between members that test them. The runs have a frozen core, and on our test molecules r²SCAN's 2p shifts of Al, Si, P and S were on average 6 to 7% larger than all-electron PySCF's, by up to 0.6 eV, and some metals' were off by as large a share or more. A small shift whose initial- and final-state parts nearly cancel can be off by a larger one. A member with unlike atoms of an element gives the sort that its note names. Unless the quantity names an element, that atom can be of another element from one member to the next, as the one that binds comes first. Outside metals each face has its own zero, its vacuum level, so a change of binding energy between faces includes that of their potentials, and spectra wouldn't show it as it stands. Members can differ in their site and coverage, and their own records have the known errors."], "members": [{"member": "HCOOH", "note": "1s of O in CHO2, bonded to C, and to Zr of the surface; its sort is unchecked against measurements", "r²SCAN": 537.44, "HSE06": 537.43, "PBEsol": 537.48}, {"member": "AcOH", "note": "1s of O in C2H3O2, bonded to C, and to Zr of the surface; its sort is unchecked against measurements", "r²SCAN": 537.12, "HSE06": 537.11, "PBEsol": 537.16}, {"member": "EtCOOH", "note": "1s of O in C3H5O2, bonded to C, and to Zr of the surface; its sort is unchecked against measurements", "r²SCAN": 536.92, "HSE06": 536.91, "PBEsol": 536.98}, {"member": "CF3COOH", "note": "1s of O in C2F3O2, bonded to C, and to Zr of the surface; its sort is unchecked against measurements", "r²SCAN": 537.43, "HSE06": 537.43, "PBEsol": 537.44}], "agreement": {"margin": 0.1, "all methods": {"on_each_member's_sign": {"agree": 4, "disagree": 0}, "on_each_pair's_order": {"agree": 5, "disagree": 0, "too_close_to_tell": 1}}, "HSE06 against r²SCAN": {"on_each_member's_sign": {"agree": 4, "disagree": 0}, "on_each_pair's_order": {"agree": 5, "disagree": 0, "too_close_to_tell": 1}, "mean_difference": -0.0075, "mean_absolute_difference_as_percent_of_the_mean_size": 0.0, "mean_absolute_difference_in_changes_between_members_as_percent_of_their_mean_size": 1.6}, "PBEsol against r²SCAN": {"on_each_member's_sign": {"agree": 4, "disagree": 0}, "on_each_pair's_order": {"agree": 5, "disagree": 0, "too_close_to_tell": 1}, "mean_difference": 0.0375, "mean_absolute_difference_as_percent_of_the_mean_size": 0.0, "mean_absolute_difference_in_changes_between_members_as_percent_of_their_mean_size": 8.0}}}, {"quantity": "shift of the named atom's line from the free molecule's, in eV", "methods_and_checks": ["Plane-wave PAW DFT in VASP 6.6.1, as the difference of total energies with and without a core hole, corrected on a surface for the hole's periodic images. Each functional takes the same structure, which r²SCAN+rVV10 in our DFT code relaxed, mostly from a learned potential's proposal. Each element's binding energies are tied to one measured line, so the functionals' agreement on their size shows little, and it's their changes between members that test them. The runs have a frozen core, and on our test molecules r²SCAN's 2p shifts of Al, Si, P and S were on average 6 to 7% larger than all-electron PySCF's, by up to 0.6 eV, and some metals' were off by as large a share or more. A small shift whose initial- and final-state parts nearly cancel can be off by a larger one. A member with unlike atoms of an element gives the sort that its note names. Unless the quantity names an element, that atom can be of another element from one member to the next, as the one that binds comes first. Outside metals each face has its own zero, its vacuum level, so a change of binding energy between faces includes that of their potentials, and spectra wouldn't show it as it stands. Members can differ in their site and coverage, and their own records have the known errors."], "members": [{"member": "HCOOH", "note": "1s of O in CHO2, bonded to C, and to Zr of the surface; counted from free HCOOH's O bonded to C; its sort is unchecked against measurements", "r²SCAN": -1.44, "HSE06": -1.44, "PBEsol": -1.48}, {"member": "AcOH", "note": "1s of O in C2H3O2, bonded to C, and to Zr of the surface; counted from free AcOH's O bonded to C; its sort is unchecked against measurements", "r²SCAN": -1.07, "HSE06": -1.09, "PBEsol": -1.1}, {"member": "EtCOOH", "note": "1s of O in C3H5O2, bonded to C, and to Zr of the surface; counted from free EtCOOH's O bonded to C; its sort is unchecked against measurements", "r²SCAN": -1.14, "HSE06": -1.15, "PBEsol": -1.15}, {"member": "CF3COOH", "note": "1s of O in C2F3O2, bonded to C, and to Zr of the surface; counted from free CF3COOH's O bonded to C; its sort is unchecked against measurements", "r²SCAN": -2.04, "HSE06": -2.06, "PBEsol": -2.04}], "agreement": {"margin": 0.1, "all methods": {"on_each_member's_sign": {"agree": 4, "disagree": 0}, "on_each_pair's_order": {"agree": 5, "disagree": 0, "too_close_to_tell": 1}}, "HSE06 against r²SCAN": {"on_each_member's_sign": {"agree": 4, "disagree": 0}, "on_each_pair's_order": {"agree": 5, "disagree": 0, "too_close_to_tell": 1}, "mean_difference": -0.0125, "mean_absolute_difference_as_percent_of_the_mean_size": 0.9, "mean_absolute_difference_in_changes_between_members_as_percent_of_their_mean_size": 2.2}, "PBEsol against r²SCAN": {"on_each_member's_sign": {"agree": 4, "disagree": 0}, "on_each_pair's_order": {"agree": 5, "disagree": 0, "too_close_to_tell": 1}, "mean_difference": -0.02, "mean_absolute_difference_as_percent_of_the_mean_size": 1.4, "mean_absolute_difference_in_changes_between_members_as_percent_of_their_mean_size": 4.4}}}, {"quantity": "C 1s binding energy from the clean face's vacuum level, in eV", "methods_and_checks": ["Plane-wave PAW DFT in VASP 6.6.1, as the difference of total energies with and without a core hole, corrected on a surface for the hole's periodic images. Each functional takes the same structure, which r²SCAN+rVV10 in our DFT code relaxed, mostly from a learned potential's proposal. Each element's binding energies are tied to one measured line, so the functionals' agreement on their size shows little, and it's their changes between members that test them. The runs have a frozen core, and on our test molecules r²SCAN's 2p shifts of Al, Si, P and S were on average 6 to 7% larger than all-electron PySCF's, by up to 0.6 eV, and some metals' were off by as large a share or more. A small shift whose initial- and final-state parts nearly cancel can be off by a larger one. A member with unlike atoms of an element gives the sort that its note names. Unless the quantity names an element, that atom can be of another element from one member to the next, as the one that binds comes first. Outside metals each face has its own zero, its vacuum level, so a change of binding energy between faces includes that of their potentials, and spectra wouldn't show it as it stands. Members can differ in their site and coverage, and their own records have the known errors."], "members": [{"member": "HCOOH", "note": "1s of C in CHO2, bonded to H and 2 O; its own record has a doubt; its sort is unchecked against measurements. Its energy was slow to settle, probably as electrons drifted into a level that the hole pulls down, so every functional's value may include some or all of that transfer.", "r²SCAN": 293.95, "HSE06": 294.27, "PBEsol": 293.73}, {"member": "AcOH", "note": "1s of C in C2H3O2, bonded to 2 O and C; its own record has a doubt; its sort is unchecked against measurements. Its energy was slow to settle, probably as electrons drifted into a level that the hole pulls down, so every functional's value may include some or all of that transfer.", "r²SCAN": 293.91, "HSE06": 294.22, "PBEsol": 293.74}, {"member": "EtCOOH", "note": "1s of C in C3H5O2, bonded to 2 O and C; its own record has a doubt; its sort is unchecked against measurements. Its energy was slow to settle, probably as electrons drifted into a level that the hole pulls down, so every functional's value may include some or all of that transfer.", "r²SCAN": 293.65, "HSE06": 293.95, "PBEsol": 293.48}, {"member": "CF3COOH", "note": "1s of C in C2F3O2, bonded to 2 O and C; its own record has a doubt; its sort is unchecked against measurements. Its energy was slow to settle, probably as electrons drifted into a level that the hole pulls down, so every functional's value may include some or all of that transfer.", "r²SCAN": 294.06, "HSE06": 294.45, "PBEsol": 293.85}], "agreement": {"margin": 0.1, "all methods": {"on_each_member's_sign": {"agree": 4, "disagree": 0}, "on_each_pair's_order": {"agree": 5, "disagree": 0, "too_close_to_tell": 1}}, "HSE06 against r²SCAN": {"on_each_member's_sign": {"agree": 4, "disagree": 0}, "on_each_pair's_order": {"agree": 5, "disagree": 0, "too_close_to_tell": 1}, "mean_difference": 0.33, "mean_absolute_difference_as_percent_of_the_mean_size": 0.1, "mean_absolute_difference_in_changes_between_members_as_percent_of_their_mean_size": 22.0}, "PBEsol against r²SCAN": {"on_each_member's_sign": {"agree": 4, "disagree": 0}, "on_each_pair's_order": {"agree": 5, "disagree": 0, "too_close_to_tell": 1}, "mean_difference": -0.192, "mean_absolute_difference_as_percent_of_the_mean_size": 0.1, "mean_absolute_difference_in_changes_between_members_as_percent_of_their_mean_size": 15.0}}}, {"quantity": "shift from the substrate's own line, of a surface atom that the species has changed, in eV", "methods_and_checks": ["Plane-wave PAW DFT in VASP 6.6.1, as the difference of total energies with and without a core hole, corrected on a surface for the hole's periodic images. Each functional takes the same structure, which r²SCAN+rVV10 in our DFT code relaxed, mostly from a learned potential's proposal. Each element's binding energies are tied to one measured line, so the functionals' agreement on their size shows little, and it's their changes between members that test them. The runs have a frozen core, and on our test molecules r²SCAN's 2p shifts of Al, Si, P and S were on average 6 to 7% larger than all-electron PySCF's, by up to 0.6 eV, and some metals' were off by as large a share or more. A small shift whose initial- and final-state parts nearly cancel can be off by a larger one. A member with unlike atoms of an element gives the sort that its note names. Unless the quantity names an element, that atom can be of another element from one member to the next, as the one that binds comes first. Outside metals each face has its own zero, its vacuum level, so a change of binding energy between faces includes that of their potentials, and spectra wouldn't show it as it stands. Members can differ in their site and coverage, and their own records have the known errors."], "members": [{"member": "HCOOH", "note": "3d5/2 of surface Zr bonded to 6 O, and to O of the species; its sort is unchecked against measurements", "r²SCAN": 0.08, "HSE06": 0.09, "PBEsol": 0.07}, {"member": "AcOH", "note": "3d5/2 of surface Zr bonded to 6 O, and to O of the species; its sort is unchecked against measurements", "r²SCAN": 0.09, "HSE06": 0.1, "PBEsol": 0.08}, {"member": "EtCOOH", "note": "3d5/2 of surface Zr bonded to 6 O, and to O of the species; its sort is unchecked against measurements", "r²SCAN": -0.03, "HSE06": -0.01, "PBEsol": -0.04}, {"member": "CF3COOH", "note": "3d5/2 of surface Zr bonded to 6 O, and to O of the species; its sort is unchecked against measurements", "r²SCAN": 0.01, "HSE06": 0.03, "PBEsol": 0.0}], "agreement": {"margin": 0.1, "all methods": {"on_each_member's_sign": {"agree": 0, "disagree": 0, "too_close_to_tell": 4}, "on_each_pair's_order": {"agree": 1, "disagree": 0, "too_close_to_tell": 5}}, "HSE06 against r²SCAN": {"on_each_member's_sign": {"agree": 0, "disagree": 0, "too_close_to_tell": 4}, "on_each_pair's_order": {"agree": 1, "disagree": 0, "too_close_to_tell": 5}, "mean_difference": 0.015, "mean_absolute_difference_as_percent_of_the_mean_size": null, "mean_absolute_difference_in_changes_between_members_as_percent_of_their_mean_size": null}, "PBEsol against r²SCAN": {"on_each_member's_sign": {"agree": 0, "disagree": 0, "too_close_to_tell": 4}, "on_each_pair's_order": {"agree": 2, "disagree": 0, "too_close_to_tell": 4}, "mean_difference": -0.01, "mean_absolute_difference_as_percent_of_the_mean_size": null, "mean_absolute_difference_in_changes_between_members_as_percent_of_their_mean_size": null}}}]}